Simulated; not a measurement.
{"formula": "Mg8In2Ga3", "space_group": "Cmmm", "property": "optical response and colour of a metal", "method": {"name": "r²SCAN", "program": "dft", "known_error": "In our tests on 21 metals, its reflectance near 633 nm missed the measured one by 4 percentage points in the median, but by 19 to 28 in copper, TiN and AuAl₂, and in an earlier test by 38 in VN."}, "notes": ["The spectrum is that of independent particles, without local fields or spin–orbit coupling. The free electrons' damping isn't calculated, but taken as 0.1 eV. The transitions between bands are smeared by 0.1 eV, and their lifetimes, which would smooth peaks and dips, are left out.", "A reflectance is a flat surface's at normal incidence, and the colour is that of its mirror reflection in daylight. They and ε are means over polarisations. The film is free-standing and has that mean ε, and the sunlight is AM1.5G. The sphere is far smaller than the wavelength, and a value for a range is a mean over photon energy.", "The lowest plasmon is taken as the first energy at which ε₁ rises through zero with an ε₂ under 2, or under 5 if that zero is sharp. The strongest peak of energy loss can lie far higher. Over 8 eV ε₁ often grazes zero, so the plasmon can be many eV wide, and another zero could have counted. Its energy hasn't been tested against measurement."], "structure": {"cell": {"a": 9.389, "b": 13.522, "c": 4.701}, "sites": [["Mg", "4i", 0, 0.1191, 0], ["Mg", "4i", 0, 0.3755, 0], ["Mg", "8q", 0.2458, 0.1212, 0.5], ["In", "4j", 0, 0.2488, 0.5], ["Ga", "2c", 0.5, 0, 0.5], ["Ga", "4g", 0.2487, 0, 0]], "relaxed_in": "r²SCAN", "starting_structure": "a calculated one from the Alexandria database"}, "values": {"unscreened_plasma_energy_of_free_electrons_eV": 4.82, "least_unscreened_plasma_energy_over_polarisations_eV": 4.53, "polarisation_of_plasmon_and_onset": "along c", "lowest_plasmon_eV": 11.75, "interband_onset_eV": null, "reflectance_percent": {"450 nm": 71, "550 nm": 67, "633 nm": 67, "650 nm": 67}, "permittivity_at_633_nm": {"ε1": -11, "ε2": 29}, "interband_ε2": {"0.5 eV": 79, "0.75 eV": 33, "1 eV": 23, "1.25 eV": 29, "1.5 eV": 35, "2 eV": 28, "3 eV": 13, "5 eV": 2.2}, "plasmonic_quality_−ε1/ε2_at_633_nm": 0.38, "colour_CIELAB": {"L*": 86, "a*": 1, "b*": -3, "C*": 3}, "sunlight_absorbed_by_an_opaque_piece_percent": 31, "daylight_through_a_10_nm_film_percent": 15, "width_of_hyperbolic_range_eV": 0.0, "absorption_of_a_small_sphere_in_water_um2_per_um3": {"400 to 700 nm": 10, "700 to 1350 nm": 4.4}, "mean_interband_ε2_from_800_to_2500_nm": 34}, "ground_state": {"method": "r²SCAN", "program": "dft", "energy_above_hull_meV_per_atom": 81, "magnetic_order": "none"}, "notes_on_the_results": {"notes": ["The free electrons' plasma energy is 4.82 eV (4.9 along a, 4.5 along b and 5.1 along c). The plasmon is given for light polarised along c, where the crystal conducts best. That polarisation's ε₁ first rises through zero at 1.37 eV, but with an ε₂ of 30 that is too damped to count as a plasmon. The lowest zero that is sharp, or has little loss, is the plasmon at 11.75 eV.", "Up to 8 eV, the mean ε₂ of the transitions between bands has a local peak of 36 at 1.6 eV. For light polarised along c, the ε₂ of the transitions between bands is already over 1 at 0.3 eV, the lowest energy that is looked at, so no onset is given. A clear window, in which it stays under 1 just above the plasmon, is looked for only where the plasmon lies under 5 eV.", "At 633 nm, depending on the polarisation, it reflects 70% along a, 62% along b and 71% along c, a contrast of 9 points.", "The absorption of a small sphere of it in water has no strong, clear peak between 0.5 and 5 eV, but rises to 144 μm² per μm³ by 5 eV. The sphere's plasmon needs ε₁ near −3.5 and a small ε₂.", "From 1.14 eV to 1.66 eV, ε₁ is negative for one polarisation and positive for another. But to count as hyperbolic it has to be larger in size than ε₂ in both, and no such range is 0.05 eV wide. Within that stretch it comes nearest at 1.48 eV, where ε is −5.8 + 41i along a, 2.0 + 30i along b and −0.93 + 37i along c."]}, "run_times": {"this_property": ["r²SCAN single point with independent-particle optics (13 atoms, 224 k-points, 112-point k-mesh for the optics, 158 bands, k·p interpolation between the k-points): 2.2 min on 4 vCPUs (AMD EPYC)."]}}